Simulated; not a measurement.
{"title": "The residual resistivity of TiSi (FeB type) with vacancies on sites of Si, 12.0 for each 100 of all its sites, which is 24% of its Si sites", "composition, at.%": {"Ti": 56.8, "Si": 43.2}, "the perfect crystal": "TiSi (FeB type), Pnma (62)", "series": ["The residual resistivity of TiSi (FeB type) with vacancies on sites of Si", "The residual resistivity of TiSi (FeB type) with defects, about 12 for each 100 of all the crystal's sites", "The residual resistivity of silicides with vacancies on sites of Si, about 12 for each 100 of all the crystal's sites"], "method": "The Kubo–Greenwood formula, summed by our own script on the levels and velocities of plane-wave PAW DFT in VASP 6.6.1, in PBEsol, r²SCAN and LDA, all on structures that PBEsol relaxed at 400 eV on 2×2×2 k-points. Each method has one self-consistent run on each cell, on 8 other inequivalent k-points, at 400 eV, with a Gaussian smearing of 0.1 eV and the PBE PAW datasets Si and Ti_pv. The moments are collinear and began parallel, but were free to turn over, and no other magnetic order was tried. Each spin's resistivity is fitted alone, and the two are combined in parallel, as if no spin flipped. PBEsol comes first, since r²SCAN tends to overestimate metals' moments. Since weak moments are easily lost, each run's charge first settled without spin, and moments of 1.2 μB on each Ti then had 20 steps of plain mixing, before Pulay's. The atoms' relaxation had no spin. The perfect crystal was run without spin. A periodic cell conducts perfectly by itself, so each one's conductivity, as a mean over directions, was summed with an added scattering rate η of 0.1 to 0.5 eV (a Lorentzian's half width), and fitted to 1/(ρ + aη) + cη. The result is the cells' mean ρ, and the extrapolation is our own. The atoms are at rest, so it leaves out phonons, as well as grain boundaries, surfaces, spin–orbit coupling and localisation beyond the cell.", "structures found by": "Three supercells of different shapes each had 96 Ti and 96 Si sites. In each, 23 random Si atoms were taken out. Each cell was shaken and relaxed on the learned potential PET-MAD, and PBEsol then relaxed its atoms and its cell. The disorder is frozen in, and wasn't annealed. We didn't calculate whether the crystal would hold so much, or would hold it in this form, so a real film may instead have other defects, clusters or a second phase.", "our tests": "We compared about 680 of our results with about 3 defects for each 100 sites, in PBEsol, with the dilute limit by another method and program, which they needn't match exactly. In hosts with ample carriers, about 530 defects with no spin gave a median of 0.99 times that limit, with four fifths between 0.78 and 1.22 times, and all between 0.3 and 2.5. Another 70 weak scatterers, whose limit is under 5 µΩ·cm, gave 0.8 to 2.3 times, and 34 that were run with spin 0.2 to 1.9. In semimetals and other hosts with few carriers, 46 gave 0.1 to 3.3 times. That leaves out the cases that we call unresolved and ten whose guests lay in another place, and no larger amount was compared. The functionals share these errors, so their spread is no bound on them.", "lab check": "This method narrowly passed its lab check on crystals. r²SCAN (or PBEsol, for three with moments) was off by a factor of 1.32 on average, where our limit for passing is 1.35, against the measured residual resistivities of 21 crystals with 2 to 26% of vacancies or solutes. It gave 0.6 to 1.3 times the measured value, but 3.5 times for one nitride whose perfect crystal is unstable. It put in the right order all ten pairs that differ only in amount, and whose measured values differ by over 20%. None had interstitials or exchanged atoms, and none was of NiAl, TiN, Ru, Mo, Rh or Ir.", "doubts": ["Its moments began parallel, and its electrons' spins never flip. Unaligned moments or spin–orbit coupling could raise the value. r²SCAN tends to overestimate metals' moments.", "Some of these results are doubtful; see the notes after them."], "results": {"PBEsol": {"the residual resistivity, in µΩ·cm": 179, "the same from each cell alone, µΩ·cm": [179, 176, 183], "the same from η of 0.2 to 0.6 eV, µΩ·cm": 180, "the same for each spin alone, along the starting moments and against them, as a mean over the cells with spin, µΩ·cm": [360, 360], "the same for the perfect crystal, which should give zero, µΩ·cm": 35.9, "states at the Fermi level, per eV and atom": 0.85, "the perfect crystal's states there": 0.27, "mean and largest size of an atom's moment, μB": [0.0, 0.15], "each cell's net moment and the sum of its atoms' moments' sizes, μB": [[0.1, 0.1]]}, "r²SCAN": {"the residual resistivity, in µΩ·cm": 194, "the same from each cell alone, µΩ·cm": [191, 194, 198], "the same from η of 0.2 to 0.6 eV, µΩ·cm": 195, "the same for each spin alone, along the starting moments and against them, as a mean over the cells with spin, µΩ·cm": [380, 400], "the same for the perfect crystal, which should give zero, µΩ·cm": 35.7, "states at the Fermi level, per eV and atom": 0.69, "the perfect crystal's states there": 0.24, "mean and largest size of an atom's moment, μB": [0.09, 0.9], "each cell's net moment and the sum of its atoms' moments' sizes, μB": [[10.6, 14.7], [14.0, 18.2], [6.0, 10.3]]}, "LDA": {"the residual resistivity, in µΩ·cm": 178, "the same from each cell alone, µΩ·cm": [178, 175, 182], "the same from η of 0.2 to 0.6 eV, µΩ·cm": 179, "the same for each spin alone, along the starting moments and against them, as a mean over the cells with spin, µΩ·cm": [360, 360], "the same for the perfect crystal, which should give zero, µΩ·cm": 36.3, "states at the Fermi level, per eV and atom": 0.87, "the perfect crystal's states there": 0.28, "mean and largest size of an atom's moment, μB": [0.0, 0.0], "each cell's net moment and the sum of its atoms' moments' sizes, μB": [[0.0, 0.0], [0.0, 0.0], [0.0, 0.0]]}}, "the methods' range, as % of their mean": 9, "the resistivity over the number of defects for each 100 of all the sites, µΩ·cm": {"PBEsol": 15, "r²SCAN": 16, "LDA": 15}, "the relaxed cells, in PBEsol": {"density, g/cm³": 4.18, "the perfect crystal's density, g/cm³": 4.34, "swelling over the perfect crystal with as many sites, % by volume (unsure by 0.5 points or more)": -5.4, "the largest principal strain of any cell against the perfect crystal, at equal volumes, % (unsure by up to 2 points)": 5.7, "rms move of the atoms from their sites, Å": 0.25, "shortest and typical distance from an atom of the first element to the nearest of the second, Å": {"Si–Si": [2.29, 2.36], "Si–Ti": [2.39, 2.5], "Ti–Ti": [2.57, 2.99]}}, "the first cell": {"vectors, Å": [[-12.966, -0.005, -0.045], [-0.005, -13.769, -0.067], [0.052, 0.071, 14.809]], "atoms, Å": [["Si", -3.05, -9.25, 4.28], ["Si", -3.56, -7.8, 0.65], ["Si", -0.32, -7.79, 1.69], ["Si", -0.22, -7.68, 6.65], ["Si", -6.13, -9.29, 8.07], ["Si", -2.9, -9.56, 14.09], ["Si", -3.39, -7.76, 10.42], ["Si", -0.25, -7.66, 11.53], ["Si", -3.13, -6.3, 4.39], ["Si", -3.57, -4.31, 0.68], ["Si", -0.34, -4.3, 1.69], ["Si", -6.38, -5.79, 2.86], ["Si", -2.89, -5.86, 9.17], ["Si", -3.66, -4.41, 5.65], ["Si", -0.26, -4.23, 6.6], ["Si", -2.89, -5.97, 14.03], ["Si", -3.48, -3.89, 10.42], ["Si", -0.25, -4.12, 11.59], ["Si", -6.16, -5.8, 12.81], ["Si", -3.03, -2.58, 4.27], ["Si", -3.55, -0.66, 0.62], ["Si", -0.34, -0.79, 1.72], ["Si", -6.31, -2.86, 3.07], ["Si", -3.59, -0.86, 5.82], ["Si", -6.14, -2.44, 7.98], ["Si", -2.88, -2.42, 14.11], ["Si", -6.19, -2.63, 13.05], ["Si", -3.05, -12.89, 4.18], ["Si", -0.27, -11.14, 1.68], ["Si", -6.25, -12.85, 3.13], ["Si", -2.87, -12.93, 9.12], ["Si", -3.54, -11.09, 5.65], ["Si", -6.09, -13.09, 7.97], ["Si", -3.39, -11.06, 10.44], ["Si", -0.2, -11.34, 11.65], ["Si", -6.14, -12.84, 13.02], ["Si", -9.43, -9.28, 4.23], ["Si", -6.8, -7.92, 1.67], ["Si", -12.67, -9.47, 3.16], ["Si", -9.34, -9.41, 9.03], ["Si", -12.71, -9.54, 7.92], ["Si", -9.42, -9.37, 14.04], ["Si", -9.94, -7.59, 10.43], ["Si", -6.69, -7.69, 11.58], ["Si", -12.64, -9.47, 12.95], ["Si", -9.51, -6.11, 4.22], ["Si", -10.02, -4.37, 0.64], ["Si", -12.7, -6.03, 3.11], ["Si", -9.45, -5.71, 9.06], ["Si", -12.59, -5.89, 8.07], ["Si", -9.45, -6.11, 14.03], ["Si", -12.65, -5.93, 12.96], ["Si", -9.51, -2.76, 4.36], ["Si", -10.0, -0.8, 0.74], ["Si", -6.81, -0.9, 1.79], ["Si", -12.75, -2.58, 3.12], ["Si", -9.28, -3.0, 9.3], ["Si", -9.94, -0.85, 5.68], ["Si", -12.7, -2.34, 7.89], ["Si", -9.41, -2.49, 14.09], ["Si", -9.88, -0.93, 10.55], ["Si", -6.65, -0.87, 11.59], ["Si", -12.66, -2.28, 12.89], ["Si", -9.39, -12.89, 4.14], ["Si", -6.77, -10.92, 1.85], ["Si", -12.69, -12.87, 3.12], ["Si", -9.31, -12.9, 9.06], ["Si", -9.96, -11.12, 5.62], ["Si", -6.63, -11.09, 6.67], ["Si", -12.66, -13.05, 7.89], ["Si", -9.39, -12.68, 14.12], ["Si", -9.95, -11.16, 10.5], ["Si", -6.63, -11.0, 11.71], ["Ti", -2.18, -9.52, 1.85], ["Ti", -4.61, -7.75, 2.99], ["Ti", -1.08, -7.75, 4.32], ["Ti", -5.32, -9.54, 0.38], ["Ti", -2.15, -9.29, 6.76], ["Ti", -4.58, -7.34, 8.03], ["Ti", -1.08, -7.66, 9.16], ["Ti", -5.25, -9.05, 5.67], ["Ti", -2.0, -9.46, 11.68], ["Ti", -4.31, -7.69, 12.87], ["Ti", -1.1, -7.73, 14.11], ["Ti", -5.26, -9.38, 10.41], ["Ti", -2.17, -6.07, 1.88], ["Ti", -4.31, -4.38, 3.08], ["Ti", -1.26, -4.36, 4.28], ["Ti", -5.4, -6.08, 0.47], ["Ti", -2.08, -6.02, 6.8], ["Ti", -4.44, -4.28, 8.04], ["Ti", -1.1, -4.1, 9.18], ["Ti", -5.63, -6.16, 5.54], ["Ti", -2.08, -5.88, 11.65], ["Ti", -4.22, -4.19, 12.88], ["Ti", -1.08, -4.16, 14.12], ["Ti", -5.23, -5.92, 10.39], ["Ti", -2.17, -2.54, 1.85], ["Ti", -4.47, -0.89, 3.09], ["Ti", -1.19, -0.83, 4.35], ["Ti", -5.32, -2.54, 0.63], ["Ti", -2.12, -2.62, 6.79], ["Ti", -4.08, -1.11, 8.39], ["Ti", -1.04, -0.84, 9.47], ["Ti", -5.46, -2.64, 5.56], ["Ti", -2.02, -2.28, 11.72], ["Ti", -4.34, -0.81, 12.91], ["Ti", -1.16, -0.54, 14.13], ["Ti", -5.9, -3.12, 10.52], ["Ti", -2.14, -12.79, 1.81], ["Ti", -4.43, -11.06, 3.08], ["Ti", -1.23, -11.14, 4.28], ["Ti", -5.45, -12.8, 0.62], ["Ti", -1.97, -12.88, 6.69], ["Ti", -4.35, -11.16, 8.03], ["Ti", -1.03, -11.24, 9.22], ["Ti", -5.36, -12.88, 5.51], ["Ti", -2.15, -13.01, 11.59], ["Ti", -4.1, -11.39, 12.92], ["Ti", -1.03, -11.29, 14.1], ["Ti", -5.25, -12.81, 10.45], ["Ti", -8.86, -9.45, 1.68], ["Ti", -10.88, -7.75, 2.89], ["Ti", -7.47, -7.72, 4.15], ["Ti", -11.68, -9.47, 0.55], ["Ti", -8.43, -9.33, 6.66], ["Ti", -10.82, -7.68, 7.9], ["Ti", -7.58, -7.53, 9.12], ["Ti", -11.73, -9.36, 5.51], ["Ti", -8.57, -9.36, 11.63], ["Ti", -10.86, -7.7, 12.77], ["Ti", -7.49, -7.67, 14.04], ["Ti", -11.8, -9.44, 10.36], ["Ti", -8.68, -6.19, 1.72], ["Ti", -10.89, -4.33, 3.0], ["Ti", -7.66, -4.43, 4.64], ["Ti", -11.85, -6.06, 0.54], ["Ti", -8.58, -6.44, 6.56], ["Ti", -10.73, -4.18, 7.54], ["Ti", -7.24, -4.68, 8.44], ["Ti", -11.74, -5.97, 5.48], ["Ti", -8.48, -5.79, 11.53], ["Ti", -10.82, -4.19, 12.88], ["Ti", -7.65, -4.3, 14.16], ["Ti", -11.75, -5.87, 10.43], ["Ti", -8.65, -2.63, 1.87], ["Ti", -10.86, -0.88, 3.12], ["Ti", -7.61, -0.97, 4.32], ["Ti", -11.85, -2.55, 0.54], ["Ti", -8.37, -2.52, 6.76], ["Ti", -10.64, -0.95, 8.06], ["Ti", -7.58, -0.92, 9.27], ["Ti", -11.89, -2.44, 5.48], ["Ti", -8.51, -2.61, 11.77], ["Ti", -10.73, -0.7, 12.92], ["Ti", -7.58, -0.79, 14.19], ["Ti", -11.73, -2.56, 10.35], ["Ti", -8.55, -12.81, 1.77], ["Ti", -10.83, -11.14, 3.04], ["Ti", -7.6, -11.09, 4.3], ["Ti", -11.82, -12.83, 0.52], ["Ti", -8.42, -12.88, 6.68], ["Ti", -10.82, -11.2, 7.96], ["Ti", -7.46, -11.16, 9.22], ["Ti", -11.83, -12.89, 5.51], ["Ti", -8.49, -12.87, 11.66], ["Ti", -10.83, -11.14, 12.84], ["Ti", -7.51, -11.05, 14.2], ["Ti", -11.74, -12.95, 10.33]]}, "notes_on_the_results": {"doubts": ["The perfect crystal should give zero, but gives 36 µΩ·cm in PBEsol, 36 µΩ·cm in r²SCAN and 36 µΩ·cm in LDA, as the fit can take low transitions between a crystal's own bands for scattering. But these cells' spectrum in PBEsol is flat on average up to 0.3 eV, and each method's value is within 10% of what its lowest 0.05 eV gives with no fit, so the fit probably doesn't err so here.", "The perfect crystal has few or slow carriers, which so few k-points sample poorly, so with few or weak defects the value may be off severalfold.", "In the relaxation up to 11% of a cell's atoms on sites moved by over 0.6 Å, so the lattice has partly rebuilt itself, and the name says only how it began.", "A cell changed its shape by 6%, which a film's surroundings might not allow.", "A relaxation stopped early, with forces of up to 0.12 eV/Å and pressures of up to 0.2 GPa."]}, "run_times": ["relaxations with the learned potential PET-MAD, and not DFT, 4 runs (169 to 192 atoms): 23 to 53 s each on 4 vCPUs (AMD EPYC, Intel Xeon).", "PBEsol relaxation, in VASP, 8 runs (169 to 192 atoms): 1,471 to 5,555 s each on 32 vCPUs (AMD EPYC, Intel Xeon).", "r²SCAN single point with optical matrix elements, in VASP, 6 runs (169 to 192 atoms): 2,264 to 18,598 s each on 32 vCPUs (AMD EPYC).", "PBEsol single point with optical matrix elements, in VASP, 6 runs (169 to 192 atoms): 1,622 to 5,522 s each on 32 vCPUs (AMD EPYC, Intel Xeon).", "LDA single point with optical matrix elements, in VASP, 6 runs (169 to 192 atoms): 1,778 to 5,529 s each on 32 vCPUs (AMD EPYC)."]}